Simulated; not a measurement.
{"material": "amorphous Si₄₈Se₂₉Te₂₃", "nominal_atomic_percent": {"Se": 29.0, "Si": 48.0, "Te": 23.0}, "how_its_cells_were_made": "A learned potential (a NEP) cooled 6 melts of about 100 atoms (starting temperature 1200 K) at 0.7 K/ps, under 0.3 GPa, and another, PET-MAD, annealed them. VASP, in r²SCAN+rVV10 without spin, then relaxed each glass's atoms and volume at 0 K. The melts were cooled under a load, which was chosen to bring six trial glasses near their measured densities. So fast a quench leaves more disorder than a real glass has, and the composition may really crystallise or unmix.", "cell": "Number 5 of 6. One cell's values scatter about the glass's.", "atoms_in_the_cell": {"Se": 29, "Si": 48, "Te": 23}, "structure": {"method": "A learned potential's quench, last relaxed in r²SCAN+rVV10 by our DFT code.", "cubic_cell_side_angstrom": 14.321, "positions_angstrom": {"Se": [[13.27, 6.31, 3.09], [5.26, 9.74, 8.1], [7.54, 3.58, 0.94], [8.49, 14.14, 9.48], [2.57, 7.09, 13.15], [0.77, 2.8, 4.36], [1.7, 12.03, 9.69], [11.09, 12.16, 0.68], [7.64, 7.55, 6.68], [1.76, 4.48, 1.26], [9.25, 9.87, 2.91], [3.16, 14.24, 4.3], [7.91, 11.31, 6.98], [13.71, 9.5, 1.04], [4.3, 3.45, 3.77], [5.23, 6.42, 1.64], [1.38, 12.22, 13.52], [2.18, 1.07, 7.7], [13.03, 1.0, 6.19], [7.08, 0.96, 12.48], [8.7, 11.24, 12.26], [8.41, 7.82, 0.05], [13.41, 4.85, 12.16], [8.03, 4.64, 4.5], [13.23, 11.98, 6.04], [5.75, 5.39, 12.62], [5.92, 9.35, 4.32], [7.24, 3.35, 9.69], [5.0, 13.26, 8.15]], "Si": [[9.82, 12.46, 6.38], [13.56, 3.22, 5.97], [4.58, 11.49, 6.78], [5.52, 10.48, 1.05], [2.74, 13.31, 0.66], [10.05, 2.84, 12.11], [7.67, 9.25, 12.73], [2.21, 4.41, 3.5], [8.07, 1.47, 1.6], [9.5, 13.22, 4.12], [3.41, 7.5, 2.47], [4.79, 7.07, 13.79], [5.46, 9.29, 13.36], [7.35, 5.29, 6.66], [4.09, 9.73, 2.8], [10.07, 3.0, 6.87], [2.86, 12.24, 11.71], [2.19, 10.83, 3.61], [12.68, 2.55, 9.53], [10.44, 13.77, 8.33], [9.06, 4.35, 13.6], [1.96, 12.98, 2.83], [6.36, 0.61, 3.02], [10.77, 11.62, 2.89], [11.64, 4.08, 10.94], [8.82, 4.33, 8.31], [1.59, 2.43, 9.46], [3.01, 13.82, 9.11], [5.47, 8.24, 6.41], [0.32, 7.64, 4.38], [8.62, 2.51, 5.13], [8.68, 0.23, 13.98], [6.39, 11.56, 5.28], [4.12, 1.39, 2.8], [12.97, 11.42, 3.83], [7.89, 6.27, 12.74], [1.8, 6.75, 0.92], [11.38, 10.72, 6.57], [7.25, 12.8, 3.43], [12.41, 6.46, 13.58], [7.67, 11.18, 1.78], [0.15, 9.71, 3.21], [11.5, 1.46, 7.81], [3.71, 6.64, 6.42], [8.87, 12.21, 0.01], [13.86, 7.21, 1.02], [8.46, 1.73, 10.79], [2.47, 6.58, 4.4]], "Te": [[14.22, 1.11, 10.87], [13.79, 7.84, 6.74], [10.87, 5.11, 0.82], [2.31, 10.62, 6.13], [3.28, 3.64, 10.65], [12.21, 12.57, 9.66], [4.99, 4.65, 7.33], [2.96, 1.51, 0.56], [4.1, 10.08, 11.41], [10.1, 1.35, 3.31], [14.3, 4.17, 8.3], [13.84, 13.52, 2.59], [5.18, 12.86, 0.25], [11.05, 0.95, 13.43], [11.77, 8.46, 12.45], [10.56, 5.84, 9.44], [7.9, 7.81, 10.7], [6.64, 1.08, 5.58], [2.1, 7.15, 8.21], [11.22, 10.07, 8.99], [11.28, 8.61, 5.29], [11.49, 4.55, 5.44], [3.65, 0.35, 11.4]]}}, "density": {"method": "The volume that VASP's r²SCAN+rVV10 gave after the learned potential's quench.", "known_error": "It was about 4% under the measured density in 32 chalcogenide glasses and films.", "g_per_cm3": 3.72}, "thermal_conductivity": {"method": "Calculated by the harmonic theory of Allen and Feldman, in r²SCAN+rVV10 without spin, by our plane-wave PAW DFT code. That relaxed the cell's atoms again at its volume, to 0.003 eV/Å, and found its force constants by perturbation theory, at 300 eV and Γ. They were interpolated to 4×4×4 wavevectors, with the long-ranged forces of the Born charges. A mode's diffusivity sums its couplings to the others by the heat flux, and we gave that sum's delta function a Gaussian's standard deviation of 0.53 meV, which is four spacings of the lower half of the modes. The modes have Bose–Einstein statistics, and the structure is frozen at every temperature. Anharmonicity, the long free paths of sound waves, any electrons' heat and a film's interfaces are left out.", "known_error": "It usually reads low, and it failed its check on changes. For about 35 chalcogenide glasses and films at room temperature, it gave a median of about 0.75 of the measured value, and 0.6 to 1.15 for eight in ten. Most bulk selenides read about 0.7, as did Ge₂Sb₂Te₅, the best-measured film, while one laboratory's films and two Te-rich glasses mostly read high. It followed the changes among bulk Ge–Ga–Se glasses, but among like tellurides it did worse than assuming none. Other temperatures are unchecked, and many such glasses soften or crystallise below 600 K.", "at_300_k_w_per_m_k": 0.171, "along_x_y_and_z_at_300_k_w_per_m_k": [0.179, 0.183, 0.151], "by_temperature_w_per_m_k": {"100 K": 0.137, "150 K": 0.153, "200 K": 0.162, "250 K": 0.167, "300 K": 0.171, "400 K": 0.175, "500 K": 0.176, "600 K": 0.178}}, "dielectric_response": {"method": "Perturbation theory in r²SCAN+rVV10 by our DFT code, on one shifted k-point, with the ions' part from the harmonic modes at Γ. One soft mode can dominate that part in a cell.", "known_error": "These weren't checked against measurements, and defect levels in a quenched cell's gap can inflate them. In 99 chalcogenide cells the electronic constant was a median 6% above that of a method in VASP, and the static one 9%.", "electronic_dielectric_constant": 8.01, "static_dielectric_constant": 10.8, "mean_born_charges_e": {"Se": -1.41, "Si": 1.27, "Te": -0.88}}, "run_times": ["r²SCAN+rVV10 relaxation, perturbation theory with a field and Allen–Feldman sums in our DFT code (100 atoms): 752 s on 16 vCPUs (AMD EPYC)."]}